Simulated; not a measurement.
{"formula": "KTmCl4", "space_group": "C2/c", "property": "band gap", "method": {"name": "HSE06, without phonons or spin–orbit coupling", "program": "our DFT code"}, "notes": ["HSE06's band edges were sought on its k-mesh, at points where the ground state's bands lie at or near their edges, and where its own levels pointed to a narrower gap. So a place that symmetry doesn't fix is usually taken from those bands, and is only rough.", "Real 4f levels can lie within the gap, and absorb light below it.", "Coordinates of k are in the reciprocal axes of the conventional cell.", "The remaining notes are on the crystal's structure and ground state.", "Tm is calculated as trivalent, with its 4f electrons held in the core, so their moment and levels are left out. Its PAW file is pslibrary's, regenerated with an added f projector that was set by agreement with VASP.", "Tm's empty 4f level may really lie below the conduction band, and narrow the gap."], "structure": {"cell": {"a": 7.424, "b": 17.262, "c": 6.318, "beta": 110.94}, "sites": [["K", "4e", 0, 0.183, 0.25], ["Tm", "4e", 0, 0.4299, 0.25], ["Cl", "8f", 0.207, 0.4536, 0.6738], ["Cl", "8f", 0.2371, 0.3296, 0.2237]], "relaxed_in": "r²SCAN+rVV10", "starting_structure": "a calculated one from the Alexandria database"}, "values": {"band_gap_eV": 6.49, "gap_type": "indirect", "valence_top_at": "Γ", "conduction_bottom_at": "near k = (0.24, 1, −0.42)", "least_direct_gap_eV": 6.53, "least_direct_gap_at": "near k = (0.08, 1, −0.42)"}, "ground_state": {"method": "r²SCAN+rVV10", "program": "our DFT code", "energy_above_hull_meV_per_atom": 47, "band_gap_eV": 5.6, "magnetic_order_without_4f_moments": "none"}, "notes_on_the_results": {"on_the_method": {"known_error": "In our tests on 19 halides to which it gave over 6 eV, HSE06 was 2 eV narrower than the measured gap on average."}}, "run_times": {"this_property": ["Our DFT code, HSE06 single point with band energies (12 atoms, 20 k-points, bands at 5 k-points): 59 s on 16 vCPUs (AMD EPYC)."]}}